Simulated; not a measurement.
{"formula": "NbV2Se6", "space_group": "C2/m", "property": "relaxed structure and formation energy", "method": {"name": "r²SCAN+rVV10", "program": "dft", "known_error": "On layered crystals in our tests, it missed measured formation enthalpies by 0.08 eV per atom and volumes by 1.9% on average. Its competing phases and elements may have used any of our builds. Put on one zero, their energies agreed within 0.13 meV per atom in nine of ten, but about one magnetic run in fifty ended in another state."}, "notes": ["A learned potential took the relaxation's first steps, and DFT finished it. No distortion of lower symmetry was looked for, except any that an order of spins or orbitals brings, so the crystal may be unstable against one.", "The hull is built from a list of measured and predicted phases of these elements, in the same method. Most of those were relaxed by a learned potential and then loosely by DFT, which in a few left the potential's cell as it was.", "In our tests the cohesive energies of 22 transition metals missed by 0.4 eV per atom on average, and a compound carries its elements' errors in proportion.", "The states at the Fermi level are averaged over about 0.1 eV.", "A label such as Se1 counts that element's sites, in the structure's order.", "The formation energy is relative to bcc Nb, bcc V and trigonal Se.", "Our list of phases has no other structure of this formula, so none was compared.", "Without a U, r²SCAN+rVV10 can turn an insulating sulfide or selenide with moments into a metal, as r²SCAN did GaV₄S₈ in our tests, though most such metals had no gap in HSE06 either.", "r²SCAN+rVV10 can give a metal moments that are too large, or that the real one lacks, and can choose the wrong order."], "caution": "Some of these results are doubtful; see the notes after them.", "values": {"formation_energy_eV_per_atom": -0.885, "energy_above_hull_meV_per_atom": 37, "cohesive_energy_eV_per_atom": 4.54, "band_gap_eV": 0.0, "states_at_fermi_level_per_eV_per_atom": 0.5, "unenhanced_sommerfeld_coefficient_mJ_per_K2_per_mol_of_atoms": 1.17, "density_g_per_cm3": 5.64, "volume_Å3_per_atom": 21.89, "magnetic_order": "ferromagnetic", "kind_of_order_is_decided_in_this_method": false, "net_moment_μB_per_formula_unit": 2.9, "dimensions_of_bonding": 2, "is_polar": false, "nearest_neighbours_Å": {"V–Se": 2.44, "Nb–Se": 2.56}, "neighbours": {"Nb": "6 Se (2 at 2.56 and 4 at 2.58 Å) and 2 Nb at 3.49 Å [NbSe₆ octahedron, angles 85 to 95°]", "V": "6 Se at 2.44 to 2.58 Å and 2 V at 3.29 Å [VSe₆ octahedron, angles 83 to 97°]", "Se1": "2 V at 2.53 Å and 1 Nb at 2.56 Å", "Se2": "3 V (1 at 2.44 and 2 at 2.52 Å)", "Se3": "1 V at 2.58 Å and 2 Nb at 2.58 Å"}, "shortest_distances_of_other_pairs_Å": {"Nb–V": 3.53}, "lowest_mixture_of_other_formulas": [{"formula": "V5Se8", "space_group": "C2/m", "share_of_atoms": 0.578, "formation_energy_eV_per_atom": -0.987, "structure_is_from": "the Materials Project"}, {"formula": "NbSe3", "space_group": "P2_1/m", "share_of_atoms": 0.356, "formation_energy_eV_per_atom": -0.801, "structure_is_from": "the Materials Project"}, {"formula": "NbSe2", "space_group": "P6_3/mmc", "share_of_atoms": 0.067, "formation_energy_eV_per_atom": -1.009, "structure_is_from": "the Materials Project"}], "energy_above_that_mixture_meV_per_atom": 37}, "structure": {"cell": {"a": 16.041, "b": 3.486, "c": 7.494, "beta": 109.87}, "sites": [["Nb", "2a", 0, 0, 0], ["V", "4i", 0.3269, 0, 0.6592], ["Se", "4i", 0.1694, 0, 0.0931], ["Se", "4i", 0.1664, 0, 0.5782], ["Se", "4i", 0.4966, 0, 0.7432]], "relaxed_in": "r²SCAN+rVV10", "before_relaxation": {"source": "a calculated one from the Alexandria database", "space_group": "C2/m", "cell": {"a": 17.026, "b": 3.407, "c": 8.014, "beta": 115.36}, "sites": [["Nb", "2a", 0, 0, 0], ["V", "4i", 0.3283, 0, 0.6594], ["Se", "4i", 0.1669, 0, 0.1042], ["Se", "4i", 0.1706, 0, 0.5691], ["Se", "4i", 0.4924, 0, 0.7485]]}}, "notes_on_the_results": {"notes": ["Through its 6 Se, Nb shares edges with 2 Nb and 4 V. Through its 6 Se, V shares edges with 2 Nb and 4 V.", "The strongest bonds, judged by their lengths, form layers, and the shortest contact between those is Se–Se at 3.68 Å.", "The magnetic order is undecided, since the lowest states are too close to rank with confidence."]}, "run_times": {"relaxation_and_ground_state": ["The learned potential PET-OMat, first guess at the structure, which DFT may not use (9 atoms): 9 s on 4 vCPUs (Intel Xeon).", "r²SCAN+rVV10 single point (9 atoms, 40 k-points, spin-polarised): 15 s on 4 vCPUs (AMD EPYC).", "r²SCAN+rVV10 single point, 24 runs (light settings): from 8 s (9 atoms, 240 k-points) to 99 s (36 atoms, 72 k-points, spin-polarised) on 16 vCPUs (AMD EPYC), summing to 9.6 min.", "r²SCAN+rVV10 relaxation, 11 runs (spin-polarised): from 15 s (9 atoms, 192 k-points, 2 steps) to 4.0 min (36 atoms, 60 k-points, 10 steps) on 16 vCPUs (AMD EPYC), summing to 14 min.", "r²SCAN+rVV10 single point with band energies (9 atoms, 640 k-points, bands at 386 k-points, spin-polarised): 50 s on 16 vCPUs (AMD EPYC).", "Together these used 6.6 vCPU-hours."]}}